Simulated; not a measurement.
{"property": "energy of a planar fault", "host": "AlN", "host_structure": "wurtzite", "fault": "I1 stacking fault on (0 0 0 1)", "condition": "+3% of normal strain", "series": ["The I1 stacking fault on (0 0 0 1) in wurtzite AlN, by normal strain"], "definition": "The energy is the excess over the perfect crystal, for each unit of the fault's area. The strain lies along the normal, with the plane's lattice held. Every functional's energy is at r²SCAN's constant normal stress, and counts the work done against that, which is most of the strain's effect, so their agreement on it says little.", "method": "r²SCAN, with plane waves and PAW, in a periodic cell of 38 atoms with no vacuum, and one fault in its 49 Å. The stacking defines the structure, so none was searched for. The atoms and the cell relaxed along the normal, keeping the threefold symmetry. The plane waves faded out smoothly about a cutoff of 510 eV, with Gaussian smearing of 0.01 eV, and energies are taken to zero width. It was relaxed on 9×9×1 k-points, and its energy is on 15×15×1. The DFT code's search for lower electronic states ran on each final structure, and included magnetic ones. HSE06, PBEsol and LDA repeated it as single points on r²SCAN's structures, at 480, 480 and 480 eV. The structures were scaled by 1.002 for PBEsol and 0.994 for LDA, which brings the pure host to that functional's own volume. HSE06 took the coarser mesh, and its energies add r²SCAN's change from that to the finer one. TASK gave band edges alone. There is no spin–orbit coupling, and no vibration or temperature. Neighbours are listed out to 2.30 Å, or to 1.22 times the nearest one's distance if that is more.", "known_errors": "Against measured intrinsic, I2 and single Shockley faults in 20 semiconductors, the median error was 10% (6 mJ/m²) in r²SCAN, 11% in HSE06, 18% in PBEsol and 29% in LDA. r²SCAN missed by a factor of 1.7 to 4.6 in ZnO, where it was low, and in GaN, InN, BeO, ZnS and ZnSe, where it was high. Other stackings' energies weren't checked. Cells half as long again moved 14 faults' energies by 1.2 mJ/m² (0.5%) on average, and at most by 9 (2.5%). The effect of strain or of carriers hasn't been checked against measurements.", "fault_energy_mJ_per_m2": {"r2SCAN": 73.0, "HSE06": 80.8, "PBEsol": 64.2, "LDA": 66.9}, "agreement": "The methods agree on the sign. They span 16.6, or 23% of their mean size.", "band_edges": {"about": "These are one-electron levels of the repeated cell, with no exciton. Each shift is from the perfect crystal's edge, aligned by the atoms' potentials midway between faults, and a narrowing over the gap means that the bands overlap. r²SCAN looked for the edges at the crystal's valleys and along lines of the plane's zone, and the other functionals took its best k-points, which are in the cell's first two reciprocal vectors. A share is a level's within 5 Å of a fault's middle, where 21% of the atoms lie. A level that the fault binds weakly or repels depends on the faults' spacing, and on the field that their steps of potential leave between them. A shift away from the gap comes from the repetition, and a lone fault has none. Against 12 measured falls of an exciton's energy at stacking faults, HSE06's narrowing had a median error of 23% (0.03 eV). It was within 15% for six of seven faults in 4H-SiC and 78% too large for the (4,1) fault, and 31 to 52% too small in GaN, ZnO and GaAs. Other boundaries' levels weren't checked. Cells half as long again moved five narrowings by 0.02 eV (14%) on average, and more than doubled 3C-SiC's, which is polar.", "HSE06": {"perfect_gap_eV": 5.416, "narrowing_eV": 0.077, "last_filled_level": {"shift_eV": 0.052, "share_near_a_fault": 0.34, "k_in_the_plane": [0.0, 0.0]}, "first_empty_level": {"shift_eV": -0.025, "share_near_a_fault": 0.27, "k_in_the_plane": [0.0, 0.0]}}, "r2SCAN": {"perfect_gap_eV": 4.729, "narrowing_eV": 0.077, "last_filled_level": {"shift_eV": 0.053, "share_near_a_fault": 0.35, "k_in_the_plane": [0.0, 0.0]}, "first_empty_level": {"shift_eV": -0.024, "share_near_a_fault": 0.27, "k_in_the_plane": [0.0, 0.0]}}, "TASK": {"perfect_gap_eV": 5.734, "narrowing_eV": 0.094, "last_filled_level": {"shift_eV": 0.063, "share_near_a_fault": 0.37, "k_in_the_plane": [0.0, 0.0]}, "first_empty_level": {"shift_eV": -0.031, "share_near_a_fault": 0.29, "k_in_the_plane": [0.0, 0.0]}}, "agreement_on_the_narrowing": "The methods agree on the sign. They span 0.017, or 21% of their mean size."}, "rise_in_an_electron's_potential_energy_across_the_fault_towards_the_cation_face_eV": {"r2SCAN": -0.208, "HSE06": -0.208, "PBEsol": -0.198, "LDA": -0.202}, "at_the_fault_r2SCAN": {"energy_for_each_cell_of_the_plane_meV": 38.1, "area_of_that_cell_ang2": 8.36, "on_the_coarser_mesh_mJ_per_m2": 73.0, "expansion_along_the_normal_ang": 0.022, "layers_by_cubic_or_hexagonal_stacking": "hhhhhhhhhchhhhhhhhh", "nearest_inequivalent_atoms": [{"element": "N", "height_ang": -4.17, "stacking": "hexagonal", "neighbours_ang": "3 Al at 1.902, 1 Al at 1.933", "bader_charge_e": -2.5}, {"element": "Al", "height_ang": -3.54, "stacking": "hexagonal", "neighbours_ang": "3 N at 1.902, 1 N at 1.933", "bader_charge_e": 2.5}, {"element": "N", "height_ang": -1.61, "stacking": "hexagonal", "neighbours_ang": "3 Al at 1.902, 1 Al at 1.933", "bader_charge_e": -2.49}, {"element": "Al", "height_ang": -0.98, "stacking": "cubic", "neighbours_ang": "3 N at 1.902, 1 N at 1.943", "bader_charge_e": 2.49}, {"element": "N", "height_ang": 0.97, "stacking": "cubic", "neighbours_ang": "3 Al at 1.905, 1 Al at 1.943", "bader_charge_e": -2.49}, {"element": "Al", "height_ang": 1.61, "stacking": "hexagonal", "neighbours_ang": "3 N at 1.905, 1 N at 1.932", "bader_charge_e": 2.49}, {"element": "N", "height_ang": 3.54, "stacking": "hexagonal", "neighbours_ang": "3 Al at 1.902, 1 Al at 1.932", "bader_charge_e": -2.5}, {"element": "Al", "height_ang": 4.17, "stacking": "hexagonal", "neighbours_ang": "3 N at 1.902, 1 N at 1.933", "bader_charge_e": 2.49}]}, "perfect_crystal_r2SCAN": {"space_group": "P6_3mc (186)", "unstrained_cell_to_which_the_indices_refer": {"a_ang": 3.107, "b_ang": 3.107, "c_ang": 4.979, "alpha": 90.0, "beta": 90.0, "gamma": 120.0}, "bulk_modulus_at_fixed_shape_and_sites_GPa": 211, "unstrained_gap_eV": 4.91, "stress_xx_yy_zz_GPa_tension_positive": [2.7, 2.7, 11.4], "atoms": [{"element": "N", "neighbours_ang": "3 Al at 1.901, 1 Al at 1.934", "bader_charge_e": -2.49}, {"element": "Al", "neighbours_ang": "3 N at 1.901, 1 N at 1.934", "bader_charge_e": 2.49}]}, "structure_r2SCAN": {"space_group": "R3m (160)", "cell_ang": [[3.107, 0.0, 0.0], [1.554, 2.691, 0.0], [-1.554, 0.897, 48.741]], "atoms_ang": ["Al 0.000 0.000 -0.010", "N 1.554 2.691 1.922", "Al 1.554 0.897 2.554", "N 1.554 0.897 4.487", "Al 1.554 2.691 5.118", "N 1.554 2.691 7.051", "Al 1.554 0.897 7.683", "N 1.554 0.897 9.615", "Al 1.554 2.691 10.247", "N 1.554 2.691 12.180", "Al 1.554 0.897 12.811", "N 1.554 0.897 14.744", "Al 1.554 2.691 15.376", "N 1.554 2.691 17.308", "Al 1.554 0.897 17.940", "N 1.554 0.897 19.873", "Al 1.554 2.691 20.504", "N 1.554 2.691 22.437", "Al 1.554 0.897 23.069", "N 1.554 0.897 25.012", "Al 0.000 1.794 25.652", "N 0.000 1.794 27.585", "Al 1.554 0.897 28.216", "N 1.554 0.897 30.149", "Al 0.000 1.794 30.780", "N 0.000 1.794 32.713", "Al 1.554 0.897 33.345", "N 1.554 0.897 35.278", "Al 0.000 1.794 35.909", "N 0.000 1.794 37.842", "Al 1.554 0.897 38.473", "N 1.554 0.897 40.406", "Al 0.000 1.794 41.038", "N 0.000 1.794 42.971", "Al 1.554 0.897 43.602", "N 1.554 0.897 45.535", "Al 0.000 1.794 46.167", "N 0.000 1.794 48.099"]}, "run_times": ["r²SCAN relaxation of the perfect crystal, in the DFT code (4 atoms): 10 s on 8 vCPUs (AMD EPYC).", "r²SCAN relaxation of a fault, with single points of it and of the perfect crystal, in the DFT code (38 atoms): 485 s on 16 vCPUs (Intel Xeon).", "HSE06 single points on r²SCAN's structures, in the DFT code (38 atoms): 370 s on 16 vCPUs (Intel Xeon).", "PBEsol search for the perfect crystal's volume, in the DFT code (4 atoms): 4 s on 8 vCPUs (AMD EPYC).", "PBEsol single points on r²SCAN's structures, in the DFT code (38 atoms): 103 s on 16 vCPUs (AMD EPYC).", "LDA search for the perfect crystal's volume, in the DFT code (4 atoms): 4 s on 8 vCPUs (AMD EPYC).", "LDA single points on r²SCAN's structures, in the DFT code (38 atoms): 62 s on 16 vCPUs (AMD EPYC).", "TASK single points on r²SCAN's structures, in the DFT code (38 atoms): 98 s on 16 vCPUs (AMD EPYC)."]}